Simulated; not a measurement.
{"formula": "BaS", "space_group": "Fm-3m", "property": "point defect", "of": {"defect": "Sr on Ba's site"}, "method": {"name": "HSE06 supercell at one k-point, with the atoms held where r²SCAN+rVV10 left them after a search in PBEsol, and corrected for its size", "program": "VASP 6.6.1, with our DFT code for the band gap and the permittivities, and pydefect 0.10.1 for the correction"}, "notes": ["Charges from +2 to −2 were calculated, in a supercell of 54 atoms whose images lie 13.6 Å apart. There, at one mean-value k-point, away from Γ, VASP relaxed 16 defect structures with PBEsol, and then, with r²SCAN+rVV10, the best at each charge that the defect held. A relaxation stops, often at its first step in the second functional, once it is predicted to gain under 4 meV more in the first or 8 meV in the second, and that gain is counted. One that runs out of steps may have up to 50 meV left. The size correction (after Kumagai and Oba) uses a static permittivity of 12.7.", "An electron that might trap itself beside it wasn't sought. This Sr has no valence electron left to give once the defect's charge is 0, so at +2 the further holes are on the host's atoms. Only the nearest neighbours are listed, so longer bonds may be left out.", "The remaining notes are on the crystal's structure and ground state.", "The gap in r²SCAN+rVV10 is typically 20 to 30% too narrow, by our tests."], "caution": "Some of these results are doubtful; see the notes after them.", "structure": {"cell": {"a": 6.392}, "sites": [["Ba", "4a", 0, 0, 0], ["S", "4b", 0.5, 0.5, 0.5]], "relaxed_in": "r²SCAN+rVV10", "starting_structure": "a measured one from the Crystallography Open Database"}, "values": {"host_band_gap_eV": 3.12, "stable_charges": [2, 0], "further_charges_may_be_stable": true, "transition_levels": [{"charges": "+2/0", "above_valence_band_eV": 0.06, "below_conduction_band_eV": 3.05}]}, "ground_state": {"method": "r²SCAN+rVV10", "program": "our DFT code", "energy_above_hull_meV_per_atom": 0, "magnetic_order": "none"}, "notes_on_the_results": {"notes": ["VASP then ran HSE06 on two of the defect's structures and on the perfect cell, with the atoms held. Those are the states that were stable in r²SCAN or might become so, and the hybrid hasn't tested any other charge. The valence-band top is the perfect cell's highest level, moved by r²SCAN's step from its k-point to the true top, and the gap of 3.1 eV is HSE06's by our DFT code.", "As the Fermi level rises through the gap, the defect's charge goes from +2 to 0. (+2/0) lies 0.06 eV above the valence-band top and 3.05 eV below the conduction-band bottom. It takes more than one electron at once, and there the charge +1 lies at most 0.06 eV higher (which is what a free hole adds to the charge of 0), so the size of any negative U isn't known. No negative state was found to be stable in the gap.", "Counting from the valence-band top, the study from r²SCAN+rVV10's energies, in the same gap, has no level in the gap.", "At a charge of 0, it has 6 S at 3.12 Å, where Ba had 6 S at 3.20 Å. At a charge of +2, it has 6 S at 2.89 to 3.15 Å, where Ba had 6 S at 3.20 Å, and lies 0.5 Å off the site, and 2 S atoms have moved 1.2 Å towards the defect's site, and two S have formed a bond of 2.13 Å.", "That near the valence-band top, and at so high a charge, (+2/0) may not lie in the gap at all, given the error of the correction for the cell's size.", "HSE06 often makes so wide a gap too narrow, by a few tenths of an eV or, in the widest, by over 2 eV, so levels may lie further from one edge or both than is given, and one just inside the true gap may be missed."], "on_the_method": {"known_error": "This sort of defect wasn't checked systematically, but donors' levels deeper than 0.1 eV were 0.3 eV from measured ones on average, and anion vacancies' 0.5 eV."}}, "run_times": {"this_property": ["Our DFT code, r²SCAN single point, 2 runs (2 atoms): 4 s (5×5×5 k-mesh) and 4 s (8×8×8 k-mesh) on 4 vCPUs (AMD EPYC).", "Our DFT code, r²SCAN single point with band energies, 3 runs (2 atoms, 5×5×5 k-mesh): from 3 s (bands at 6 k-points) to 5 s (bands at 47 k-points) on 4 vCPUs (AMD EPYC), summing to 12 s.", "Our DFT code, HSE06 single point with band energies (2 atoms, 5×5×5 k-mesh, bands at 2 k-points): 10 s on 16 vCPUs (Intel Xeon).", "Our DFT code, r²SCAN single point with band energies (2 atoms, 7×7×7 k-mesh, bands at 4 k-points): 4 s on 4 vCPUs (Intel Xeon).", "Our DFT code, r²SCAN DFPT Γ-point phonons, permittivity and Born charges with their ground state (2 atoms, 6×6×6 k-mesh, further k-points of its own for the field's response): 11 s on 4 vCPUs (Intel Xeon).", "pydefect, finite-size charge corrections, 16 runs: 2 s each on 4 vCPUs, summing to 32 s.", "Its runs, timed or not, include those on the perfect crystal, and the semilocal search for the defect's structures."]}}